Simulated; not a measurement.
{"formula": "Fr2PBr5", "space_group": "I4mm", "property": "spin–orbit splittings at the band edges", "method": {"name": "r²SCAN with spin–orbit coupling", "program": "dft", "known_error": "In our tests on 11 semiconductors with no atom heavier than tellurium, r²SCAN's split-off energies were typically 5% under the measured ones (in Carrier and Wei, arXiv:cond-mat/0403409), while its gaps are usually too narrow, and its spin splittings have had only one test against measurement (Sakano et al., arXiv:1205.3005)."}, "notes": ["The bands, and so the gap, were made self-consistent with spin–orbit coupling, with no atom moved.", "Coordinates of k are in the reciprocal axes of the conventional cell.", "The remaining notes are on the crystal's structure and ground state.", "Nearly all the compounds of Fr from which the hull is built are copies of like elements' compounds, so a missing competing phase is likelier than usual.", "The gap of a halide in r²SCAN+rVV10 is typically 25 to 35% too narrow, by our tests."], "values": {"r²SCAN_gap_without_the_coupling_eV": 2.58, "r²SCAN_gap_with_the_coupling_eV": 2.56, "valence_top_at": "zone-boundary point k = (0.5, 0.5, 0.5)", "conduction_bottom_at": "zone-boundary point k = (0.5, 0, 0.5)", "valence_spin_splitting_meV": 0, "conduction_spin_splitting_meV": 0, "conduction_spin_splitting_coefficient_α_eV_Å": "under 0.05"}, "structure": {"cell": {"a": 7.937, "c": 9.897}, "sites": [["Fr", "4b", 0, 0.5, 0], ["P", "2a", 0, 0, 0.2331], ["Br", "2a", 0, 0, 0.004], ["Br", "8c", 0.231, 0.231, 0.2498]], "relaxed_in": "r²SCAN+rVV10", "starting_structure": "a guess, made by putting other elements into another crystal's structure, with its cell estimated from like compounds, by learned potentials and a fit to DFT's volumes"}, "ground_state": {"method": "r²SCAN+rVV10", "program": "dft", "energy_above_hull_meV_per_atom": 40, "magnetic_order": "none"}, "notes_on_the_results": {"notes": ["Without the coupling, neither edge is a threefold level that lies clear of the other bands, so no split-off energy is given.", "Spins at the valence edge: the band's two branches lie within 1 meV of each other. The edge is a valley away from the k-points at which time reversal makes them meet, so it has no linear coefficient. Of such points the band comes nearest to the edge at the zone-boundary point k = (0.5, 0.5, 0), 3.5 meV lower, near which its branches part by 2αk, with α of 0.09 eV Å across [0 0 1] and next to nothing along it.", "Spins at the conduction edge: the band's two branches lie within 1 meV of each other. Near the zone-boundary point k = (0.5, 0, 0.5) they have no splitting that is linear in k, or one with a coefficient under 0.05 eV Å. The fit gives about 0.037, which is too small to be resolved here."]}, "run_times": {"this_property": ["r²SCAN single point, 2 runs (8 atoms): 10 s (3×3×3 k-mesh) and 23 s (5×5×5 k-mesh) on 4 vCPUs (Intel Xeon).", "r²SCAN single point with band energies, 2 runs (8 atoms, 3×3×3 k-mesh): 25 s (bands at 28 k-points) and 36 s (bands at 39 k-points) on 4 vCPUs (Intel Xeon).", "r²SCAN+SOC single point with band energies (8 atoms, 3×3×3 k-mesh, with a search for the band edges over many further k-points): 2.2 min on 16 vCPUs (Intel Xeon).", "Together these used 42 vCPU-minutes."]}}